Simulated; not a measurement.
{"formula": "AgScHfS4", "space_group": "Imma", "property": "Seebeck coefficient against doping and temperature", "of": {"carriers": "electrons"}, "method": {"name": "Boltzmann equation at a constant relaxation time, on r²SCAN's bands with spin–orbit coupling", "program": "The DFT code and BoltzTraP2 26.3.1", "known_error": "In our tests on 18 doped crystals with gaps under 1 eV in r²SCAN, it missed 76 measured coefficients by 24 μV/K in the median, and nine in ten by under 100."}, "notes": ["BoltzTraP2 interpolated the bands from 154 k-points that symmetry leaves distinct, and misses further points near the edges by about 3 meV.", "Each mass is that of one parabolic band with as many electrons and the same conductivity or Seebeck coefficient. Those are of the electrons alone, and count the undoped crystal's own among them.", "The values without an axis are for grains of all orientations side by side.", "While one sign of carrier conducts, the coefficient depends on how the relaxation time changes with energy, and not on its length. The second set of values has scattering in proportion to the density of states, which in doped crystals missed measurements by more, nearly always falling short, and sometimes had the wrong sign.", "Doping only moves the Fermi level in the static crystal's bands, which is crude at 10²¹ per cm³. Phonon drag and polarons are left out, and whether the crystal can be so doped or so heated isn't calculated.", "The remaining notes are on the crystal's structure and ground state.", "r²SCAN puts Cu's and Ag's filled d levels too high, so such a compound's gap is typically 0.6 to 1.1 eV too narrow, and can close."], "caution": "Some of these results are doubtful; see the notes after them.", "structure": {"cell": {"a": 7.532, "b": 7.59, "c": 10.718}, "sites": [["Ag", "4e", 0, 0.25, 0.6216], ["Sc", "4a", 0, 0, 0], ["Hf", "4c", 0.25, 0.25, 0.25], ["S", "8h", 0, 0.021, 0.2432], ["S", "8i", 0.2313, 0.25, 0.0139]], "relaxed_in": "r²SCAN", "starting_structure": "a calculated one from the Alexandria database"}, "values": {"net_doping_per_cm3": [1e+18, 1e+19, 1e+20, 1e+21], "seebeck_coefficient_microvolt_per_K": {"300 K": [-389, -206, -97, -46], "600 K": [-533, -341, -185, -85], "900 K": [-576, -432, -253, -117]}, "seebeck_coefficient_with_scattering_by_density_of_states_microvolt_per_K": {"300 K": [-313, -132, -21, -16], "600 K": [-420, -227, -73, -29], "900 K": [-477, -301, -128, -42]}, "seebeck_coefficient_by_axis_microvolt_per_K": {"a": {"300 K": [-396, -213, -97, -48], "600 K": [-537, -345, -186, -89], "900 K": [-582, -435, -256, -121]}, "b": {"300 K": [-383, -200, -89, -43], "600 K": [-520, -328, -174, -78], "900 K": [-574, -417, -240, -107]}, "c": {"300 K": [-383, -204, -112, -45], "600 K": [-546, -356, -201, -87], "900 K": [-568, -447, -267, -123]}}, "conductivity_over_relaxation_time_1e18_per_ohm_m_s": {"300 K": [0.064, 0.62, 5.0, 37], "600 K": [0.053, 0.52, 4.7, 36], "900 K": [0.048, 0.45, 4.2, 35]}, "conductivity_over_relaxation_time_by_axis_1e18_per_ohm_m_s": {"a": {"300 K": [0.081, 0.79, 6.8, 50], "600 K": [0.07, 0.69, 6.3, 50], "900 K": [0.065, 0.6, 5.7, 48]}, "b": {"300 K": [0.075, 0.71, 5.3, 34], "600 K": [0.057, 0.56, 4.7, 33], "900 K": [0.049, 0.45, 4.2, 31]}, "c": {"300 K": [0.037, 0.35, 3.0, 27], "600 K": [0.032, 0.31, 3.0, 26], "900 K": [0.032, 0.29, 2.8, 25]}}, "undoped_seebeck_coefficient_microvolt_per_K": {"600 K": -124, "900 K": -72}, "undoped_seebeck_coefficient_with_scattering_by_density_of_states_microvolt_per_K": {"600 K": -486, "900 K": -312}, "undoped_seebeck_coefficient_by_axis_microvolt_per_K": {"a": {"600 K": -80, "900 K": -96}, "b": {"600 K": -397, "900 K": -174}, "c": {"600 K": 111, "900 K": 85}}, "undoped_conductivity_over_relaxation_time_1e18_per_ohm_m_s": {"600 K": 0.00034, "900 K": 0.017}, "undoped_conductivity_over_relaxation_time_by_axis_1e18_per_ohm_m_s": {"a": {"600 K": 0.00047, "900 K": 0.022}, "b": {"600 K": 0.00029, "900 K": 0.015}, "c": {"600 K": 0.00025, "900 K": 0.013}}, "undoped_carriers_of_each_sign_per_cm3": {"600 K": 3700000000000000.0, "900 K": 2.1e+17}, "fermi_level_above_the_conduction_band_bottom_eV": {"300 K": [-0.05, 0.02, 0.14, 0.36], "600 K": [-0.17, -0.05, 0.1, 0.34], "900 K": [-0.33, -0.15, 0.05, 0.32]}, "conductivity_mass_in_electron_masses": {"300 K": [0.44, 0.46, 0.56, 0.76], "600 K": [0.53, 0.54, 0.61, 0.78], "900 K": [0.62, 0.63, 0.67, 0.82]}, "seebeck_mass_in_electron_masses": {"300 K": [0.44, 0.47, 0.75, 1.5], "600 K": [0.68, 0.71, 0.91, 1.5], "900 K": [0.95, 0.96, 1.1, 1.5]}, "highest_power_factor_over_relaxation_time_1e10_W_per_m_K2_s": {"300 K": 7.9, "600 K": 26, "900 K": 48}, "doping_at_that_power_factor_per_cm3": {"300 K": 1e+21, "600 K": 9e+20, "900 K": 9e+20}, "seebeck_coefficient_at_that_power_factor_microvolt_per_K": {"300 K": -47, "600 K": -90, "900 K": -121}, "with_a_coefficient_of_at_least_100_microvolt_per_K": {"highest_power_factor_over_relaxation_time_1e10_W_per_m_K2_s": {"300 K": 4.6, "600 K": 26}, "doping_at_that_power_factor_per_cm3": {"300 K": 9e+19, "600 K": 7e+20}, "seebeck_coefficient_at_that_power_factor_microvolt_per_K": {"300 K": -101, "600 K": -100}}, "gap_of_these_bands_eV": 0.97}, "ground_state": {"method": "r²SCAN", "program": "dft", "energy_above_hull_meV_per_atom": 0, "magnetic_order": "none"}, "notes_on_the_results": {"notes": ["The undoped crystal's own electrons and holes change the coefficient by 10 μV/K or more up to 10¹⁸ per cm³ at 900 K, and the second set's often at heavier doping and lower temperature too. Those values hang on the gap, and on giving electrons and holes the same relaxation time. r²SCAN usually makes a gap too narrow. HSE06 gives these bands a gap of 1.55 eV.", "The bands have a gap of 0.97 eV, against a gap of 0.97 eV without spin–orbit coupling.", "Within 0.3 eV of their bottom, the conduction bands have minima at Γ (one valley), at Γ (one valley, 0.11 eV higher) and at Γ (one valley, 0.19 eV higher).", "The undoped values hang on the gap, and the coefficient above all on the assumption that electrons and holes have the same relaxation time. At 600 K they hold only for a perfect crystal, since a real one's defects can outnumber so few carriers. At 300 K the gap is too wide for the sums to give them.", "The highest power factor is sought among the dopings of 10¹⁷ to 10²¹ per cm³ that give the coefficient the carriers' own sign, and leave the Fermi level within 0.5 eV of the gap. At 300 and 600 K its coefficient is under 100 μV/K in size, so the carriers' own conduction of heat would leave a poor thermoelectric."]}, "run_times": {"this_property": ["r²SCAN+SOC single point with band energies, 3 runs (14 atoms, 72 k-points): from 21 s (bands at 27 k-points) to 48 s (bands at 99 k-points) on 16 vCPUs (AMD EPYC), summing to 99 s.", "BoltzTraP2, band interpolation and Boltzmann transport (14 atoms, 9 bands, 154 irreducible k-points): 3 s on 4 vCPUs (Intel Xeon).", "BoltzTraP2, band interpolation and search for valleys (14 atoms, 9 bands, 154 irreducible k-points): 2 s on 4 vCPUs (Intel Xeon).", "Together these used 27 vCPU-minutes."]}}